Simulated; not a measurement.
{"formula": "Tb2Te3", "space_group": "Fddd", "property": "orbital make-up of the electronic states", "method": {"name": "r²SCAN+rVV10, with Löwdin's projections of the states", "program": "our DFT code", "known_error": "In our tests on 61 crystals, our DFT code and VASP agreed within 0.05 eV on a centre and 1 point on a share nine times in ten, but another choice of orbitals often changes a share by 10 to 60% of itself, and typically moves a centre by 0.1 eV, or by 0.3 for an early metal's d and 0.7 for a metal's p."}, "notes": ["Our DFT code projects the states on free atoms' orbitals, made orthogonal by Löwdin's method, and our own script averages over energy, so counts and shares are approximate.", "A shell's centre is the mean energy of the middle 80% of its filled states, over all its element's atoms, and its marks are the means around their 10% and 90% points. Its count includes its share of the bonds, so a formally empty shell has one too.", "Energies are from the valence-band top, and states are counted down to −17 eV. A shell may have gaps between its marks, so its centre is a mean and needn't be a level. Weight in a distant band can pull a mark far out, and the centre too.", "The shares of the highest filled and the lowest empty state are means over any states that are degenerate with them. Those within 0.3 eV can differ, since a flatter band nearby can outweigh that state.", "The rest of the states lies in shells that aren't named, such as most elements' outer s, or in no orbital, as between the atoms. Most metals' empty p shells aren't projected on, so their neighbours' counts and shares take in part of that weight.", "The d shell of Tb is wide enough to take in part of the neighbours' states, so its weight in the filled states can be too high.", "These states are calculated without spin–orbit coupling, which would split Te 5p.", "The remaining notes are on the crystal's structure and ground state.", "Tb is calculated as trivalent, with its 4f electrons held in the core, so their moment and levels are left out. Its PAW file is pslibrary's, regenerated with an added f projector that was set by agreement with VASP.", "Without spin–orbit coupling, a narrow gap in r²SCAN+rVV10 of a compound of Sb, Te, Hg or Tl can be too wide as well as too narrow.", "With spin–orbit coupling a gap in r²SCAN+rVV10 is usually too narrow, so it needn't be nearer the real one than the gap without.", "The ground state's values with spin–orbit coupling are our DFT code's without it, plus the changes that VASP finds in r²SCAN, since our DFT code can't add it with our PAW files that hold 4f electrons in the core."], "caution": "The crystal's structure or ground state is in some doubt; see the notes after the results.", "values": {"filled_shells": {"Tb 5d": {"electrons_per_atom": 1.9, "centre_eV": null, "lower_mark_eV": null, "upper_mark_eV": -1.2}, "Te 5s": {"electrons_per_atom": 1.7, "centre_eV": -10.48, "lower_mark_eV": -10.9, "upper_mark_eV": -9.6}, "Te 5p": {"electrons_per_atom": 4.6, "centre_eV": -2.04, "lower_mark_eV": -3.4, "upper_mark_eV": -0.9}}, "shares_within_0.3_eV_of_the_valence_band_top_percent": {"Te 5p": 92, "Tb 5d": 6, "the rest": 2}, "shares_within_0.3_eV_of_the_conduction_band_bottom_percent": {"Tb 5d": 88, "Te 5p": 8, "the rest": 4}, "shares_of_the_highest_filled_state_percent": {"Te 5p": 98, "the rest": 1}, "shares_of_the_lowest_empty_state_percent": {"Tb 5d": 91, "Te 5p": 4, "the rest": 4}}, "structure": {"origin_choice": 2, "cell": {"a": 8.693, "b": 12.268, "c": 26.047}, "sites": [["Tb", "16g", 0.125, 0.125, 0.042], ["Tb", "16g", 0.125, 0.125, 0.3755], ["Te", "16e", 0.3776, 0.125, 0.125], ["Te", "32h", 0.1244, 0.3759, 0.2082]], "relaxed_in": "r²SCAN+rVV10", "starting_structure": "a calculated one from the Materials Project"}, "ground_state": {"method": "r²SCAN+rVV10", "program": "our DFT code", "energy_above_hull_meV_per_atom": 0, "magnetic_order_without_4f_moments": "none"}, "notes_on_the_results": {"notes": ["Part of Tb 5d lies far down, among the s bands, which pull its lower mark down to −8.9 eV, and can pull its centre too, which comes out at −2.72 eV, so neither is given as a value.", "The remaining notes are on the crystal's structure and ground state.", "Learned potentials relaxed some other structures of this formula and put them higher, and DFT didn't calculate them, so one may still be lower.", "The ground state's band edges weren't searched for again with spin–orbit coupling, so its gap with that may be too wide."]}, "run_times": {"this_property": ["Our DFT code, r²SCAN+rVV10 single point with density of states (20 atoms, 5×5×5 k-mesh, 8×8×8 k-mesh for the density of states): 1.8 min on 16 vCPUs (AMD EPYC)."]}}